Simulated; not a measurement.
{"material": "amorphous SiO₂/largely crystalline HfO₂ with an oxide layer of 50% Dy and 50% Sn", "family": "dipole layers between amorphous silica and largely crystalline hafnia", "design": {"dopant": "Sn", "codopant": "Dy", "share": 50}, "added_cations_1e14_per_cm2": {"Dy": 3.63, "Sn": 3.63}, "method": "Learned potentials made this structure. NEP89 quenched the two films, and PET-MAD relaxed them, and then, with every mass set to 25 u, melted the middle of the stack at 5000 K, held it at 3200 K for 4.5 ps, cooled it to 1400 K in 9 ps and then to 100 K, and relaxed it. r²SCAN in our DFT code at 500 eV (PAW, Γ point, dipole correction) then relaxed it for up to 12 steps, towards 0.12 eV/Å. Atoms tagged 0 stayed where the potentials put them, and those tagged 2 moved as one body. The undoped stacks' and crystalline oxides' values were calculated beforehand in our DFT code, with the same PAW files. A threshold shift is the vacuum step of a blank, which is the same stack with a layer of HfO₂, less this stack's. The learned potential is poor for open 4f shells, so it melted Y in place of Dy, and only the DFT relaxation tells the two apart. There Dy is trivalent, with its 4f electrons held in the core, so their levels are left out of the gap.", "check_against_measurements": "This method missed its check: for six elements, differences between mean shifts were 0.32 V off, where 0.25 was allowed and predicting no change gives 0.44. That supports a large change's direction, and not its size. The other quantities are unchecked. Measured with Dy alone, in other stacks: about −0.25 V from a 1 nm cap, of which an unknown share reached the interface (Van Elshocht et al., Journal of Vacuum Science and Technology B 27, 209, 2009). No measured shift was compared for Sn.", "limits": "There is no silicon channel, gate metal or fixed charge, and the layer was put at the interface by hand. The potentials have no explicit long-range electrostatics. PET-MAD's energies favour large dipoles more than r²SCAN's do, so it probably exaggerates differences between layers. The slab's free faces can set its gap. The melt's height is fixed by an assumed volume for each oxide, which the added thickness mostly repeats.", "note": "This is one small glass. Its step scatters from glass to glass by 0.6 to 1.2 V, depending on the layer, so only the mean of many is a prediction. A state's shares are as our DFT code divides it among the atoms, and another division would give other shares.", "caution": "Some of these results are doubtful; see the notes after them.", "zero_of_the_shifts": "The blank only adds HfO₂ to HfO₂, which should shift nothing, yet its vacuum step lies 0.26 ± 0.05 V from that of the stack with no layer, for an unknown cause. So the zero of these shifts is unsure by about that much, and those from the blank were mostly more negative than the measured ones. This layer's mean shift is negative from the blank and positive from the stack with no layer, so the calculation doesn't show which way it moves a threshold.", "threshold_shift_of_all_cells_V": {"mean": -0.231, "standard_error": 0.069, "cells": 121, "mean_from_the_stack_with_no_layer": 0.03}, "r2SCAN": {"vacuum_step_hafnia_less_silica_eV": -1.212, "slab_gap_eV": 2.834, "highest_filled_state_shares": {"O": 0.95, "Si": 0.0, "Hf": 0.04, "Sn": 0.0, "Dy": 0.0}, "lowest_empty_state_shares": {"O": 0.58, "Si": 0.02, "Hf": 0.06, "Sn": 0.32, "Dy": 0.02}, "threshold_shift_V": -0.483, "largest_force_left_eV_per_angstrom": 0.589, "dopants": {"Dy": {"effective_coordination_number": 5.57, "oxygen_bond_angstrom": 2.272, "share_of_its_oxygens_on_Si": 0.5, "share_of_its_oxygens_on_Hf": 0.5}, "Sn": {"effective_coordination_number": 4.69, "oxygen_bond_angstrom": 2.023, "share_of_its_oxygens_on_Si": 0.33, "share_of_its_oxygens_on_Hf": 0.61}}, "Si_O_Si_bridges": 42, "oxygens_on_one_Si": 12, "O_O_bonds": 0}, "structure_from_the_learned_potentials": {"cell_angstrom": [10.5, 10.5, 29.0], "elements": "O O O O O Si Si O O O O O O O Si O O Si O O O Si Si Si Si O O Si O O O Si O Si O O O O O O O Si O O O Si O Si O O Si Si O O Si O Si O O Si Si O O O Si O Si O O Si O Si O O O O Hf Hf O Hf Hf O O O O O O O O Hf O O Hf Hf O Hf O Hf Hf O O O Hf O Hf Hf O Hf O Hf O O O O Hf O Hf Hf O Hf O Hf O Hf O O O O O O O O O O O O O O O Hf Hf Hf O O Sn O Dy O Sn O Dy O O O Dy O Sn O O O Sn O O O O Dy", "tags": "0001000011000001111000010111010011111001001001101011111011010011100111102112122122111112222121222111112112221121221212221112111222121122212121121111111111111111111111", "positions_angstrom": [[8.595, 2.858, 5.103], [7.49, 2.323, 7.413], [4.572, 2.184, 7.698], [2.216, 7.44, 15.272], [8.938, 7.068, 8.354], [7.246, 3.088, 6.004], [4.482, 1.883, 6.108], [7.182, 4.684, 6.287], [7.177, 3.559, 12.308], [4.62, 0.183, 9.44], [0.291, 10.341, 7.768], [3.583, 8.041, 5.651], [9.866, 8.601, 6.061], [5.073, 6.066, 6.215], [10.054, 2.414, 5.705], [10.373, 4.427, 11.495], [0.51, 0.925, 11.799], [4.682, 1.768, 9.256], [3.404, 2.41, 10.063], [5.875, 2.416, 5.424], [7.478, 7.368, 6.253], [3.532, 6.531, 6.255], [8.811, 2.454, 8.335], [5.861, 8.033, 11.043], [6.568, 6.095, 6.79], [9.068, 3.741, 9.265], [2.596, 9.288, 10.492], [3.365, 3.743, 10.97], [2.935, 6.519, 7.776], [3.216, 5.02, 9.997], [10.207, 0.818, 5.367], [3.209, 9.513, 6.239], [6.082, 1.475, 17.288], [10.283, 10.007, 11.742], [0.095, 0.805, 15.012], [0.845, 8.883, 12.324], [8.936, 1.136, 9.226], [2.65, 5.409, 5.441], [6.499, 6.269, 8.411], [6.003, 2.302, 10.066], [4.184, 0.282, 5.863], [2.167, 3.931, 5.982], [0.759, 5.487, 9.287], [8.343, 9.506, 7.88], [10.048, 2.59, 7.315], [7.754, 6.769, 9.4], [4.775, 3.907, 11.738], [9.527, 10.202, 8.777], [8.615, 5.864, 10.421], [0.786, 3.398, 5.279], [0.89, 4.412, 12.709], [2.421, 9.031, 12.083], [9.848, 9.532, 10.235], [4.724, 8.129, 9.854], [2.619, 6.627, 13.878], [2.064, 4.099, 7.617], [3.758, 9.32, 9.353], [3.068, 10.328, 12.915], [1.741, 9.798, 5.643], [9.89, 4.908, 10.034], [8.673, 8.107, 7.085], [3.147, 9.31, 7.841], [3.147, 7.756, 12.788], [5.842, 9.337, 12.013], [9.345, 10.274, 14.555], [3.262, 2.797, 5.578], [2.335, 5.307, 8.688], [7.251, 8.063, 10.204], [5.394, 1.619, 12.62], [6.008, 2.743, 11.644], [6.961, 4.952, 15.284], [0.245, 10.005, 6.177], [3.886, 2.688, 23.83], [2.364, 3.097, 19.988], [6.741, 8.151, 15.856], [1.445, 2.687, 23.891], [5.642, 0.985, 19.278], [2.594, 4.437, 23.465], [9.094, 7.936, 21.876], [9.364, 0.905, 19.521], [0.006, 6.186, 22.366], [9.135, 9.692, 23.827], [0.285, 6.392, 20.295], [1.877, 4.953, 15.666], [8.8, 2.773, 16.414], [7.105, 7.275, 18.516], [3.709, 1.118, 18.646], [9.134, 2.691, 23.829], [6.693, 2.689, 23.884], [2.593, 0.937, 23.464], [6.374, 0.939, 22.066], [6.751, 4.43, 17.958], [7.84, 4.438, 23.458], [0.628, 4.497, 19.677], [1.445, 9.685, 23.889], [0.008, 2.688, 22.36], [9.097, 0.945, 21.873], [0.598, 9.905, 16.907], [1.954, 1.028, 19.896], [5.634, 9.764, 20.322], [1.004, 8.021, 17.837], [8.815, 10.31, 17.845], [2.593, 7.936, 23.466], [3.8, 3.619, 17.699], [6.954, 3.213, 16.388], [5.256, 6.189, 22.356], [6.37, 4.439, 22.067], [7.841, 7.938, 23.458], [2.508, 5.76, 19.548], [3.891, 1.458, 16.59], [3.846, 0.939, 21.879], [9.102, 4.444, 19.304], [6.694, 6.189, 23.882], [3.887, 9.691, 23.836], [5.557, 7.889, 19.504], [3.845, 7.943, 21.88], [1.893, 7.753, 19.768], [7.843, 0.939, 23.456], [1.122, 0.938, 22.075], [0.009, 9.686, 22.36], [5.351, 5.911, 20.205], [7.376, 4.034, 19.827], [5.317, 2.865, 20.193], [5.256, 2.688, 22.358], [7.848, 0.285, 15.009], [0.034, 2.439, 20.245], [0.676, 1.031, 18.191], [1.12, 4.439, 22.079], [1.447, 6.186, 23.897], [3.889, 6.189, 23.833], [10.417, 9.948, 20.255], [6.694, 9.69, 23.884], [3.92, 5.631, 14.091], [5.664, 9.57, 17.908], [9.091, 4.445, 21.874], [3.843, 4.443, 21.876], [9.135, 6.188, 23.838], [7.577, 1.976, 19.593], [1.122, 7.933, 22.078], [7.296, 6.43, 16.72], [5.255, 9.69, 22.361], [3.887, 4.344, 19.606], [4.876, 10.408, 15.318], [6.372, 7.94, 22.068], [7.205, 9.931, 16.684], [4.978, 3.067, 15.442], [4.102, 8.415, 16.571], [5.829, 6.71, 11.909], [5.058, 10.406, 13.379], [9.279, 6.338, 16.394], [6.04, 5.165, 13.256], [2.404, 2.172, 15.55], [0.669, 4.665, 17.743], [2.411, 9.644, 20.132], [0.392, 3.09, 16.128], [1.362, 5.893, 13.145], [3.873, 4.714, 16.006], [4.888, 6.302, 16.645], [2.235, 3.562, 12.136], [9.169, 9.989, 12.958], [0.724, 6.387, 16.582], [0.412, 3.447, 13.892], [9.846, 9.059, 15.533], [2.544, 10.144, 16.595], [3.741, 7.876, 18.687], [1.626, 1.579, 13.458]]}, "structure_after_r2SCAN": {"cell_angstrom": [10.5, 10.5, 29.0], "elements": "O O O O O Si Si O O O O O O O Si O O Si O O O Si Si Si Si O O Si O O O Si O Si O O O O O O O Si O O O Si O Si O O Si Si O O Si O Si O O Si Si O O O Si O Si O O Si O Si O O O O Hf Hf O Hf Hf O O O O O O O O Hf O O Hf Hf O Hf O Hf Hf O O O Hf O Hf Hf O Hf O Hf O O O O Hf O Hf Hf O Hf O Hf O Hf O O O O O O O O O O O O O O O Hf Hf Hf O O Sn O Dy O Sn O Dy O O O Dy O Sn O O O Sn O O O O Dy", "tags": "0001000011000001111000010111010011111001001001101011111011010011100111102112122122111112222121222111112112221121221212221112111222121122212121121111111111111111111111", "positions_angstrom": [[8.595, 2.858, 5.103], [7.49, 2.323, 7.413], [4.572, 2.184, 7.698], [1.92, 7.353, 15.046], [8.938, 7.068, 8.354], [7.246, 3.088, 6.004], [4.482, 1.883, 6.108], [7.182, 4.684, 6.287], [7.187, 3.777, 12.072], [4.762, 0.143, 9.389], [0.291, 10.341, 7.768], [3.583, 8.041, 5.651], [9.866, 8.601, 6.061], [5.073, 6.066, 6.215], [10.054, 2.414, 5.705], [10.338, 4.241, 11.306], [0.133, 1.183, 11.646], [4.715, 1.734, 9.222], [3.393, 2.254, 10.043], [5.875, 2.416, 5.424], [7.478, 7.368, 6.253], [3.532, 6.531, 6.255], [8.811, 2.454, 8.335], [5.794, 7.914, 10.941], [6.568, 6.095, 6.79], [8.988, 3.828, 9.144], [2.629, 9.424, 10.458], [3.322, 3.58, 10.954], [2.935, 6.519, 7.776], [3.201, 4.882, 9.993], [10.207, 0.818, 5.367], [3.209, 9.513, 6.239], [5.747, 1.405, 17.09], [10.198, 10.161, 11.631], [-0.225, 0.71, 14.788], [0.986, 9.45, 12.447], [8.941, 1.139, 9.234], [2.65, 5.409, 5.441], [6.499, 6.269, 8.411], [6.021, 2.411, 9.916], [4.184, 0.282, 5.863], [2.167, 3.931, 5.982], [0.762, 5.535, 9.254], [8.343, 9.506, 7.88], [10.048, 2.59, 7.315], [7.747, 6.775, 9.405], [4.684, 3.581, 11.845], [9.527, 10.202, 8.777], [8.651, 5.909, 10.425], [0.786, 3.398, 5.279], [0.788, 4.292, 12.561], [2.545, 9.243, 12.062], [9.926, 9.482, 10.181], [4.672, 8.095, 9.762], [2.406, 6.612, 13.646], [2.064, 4.099, 7.617], [3.789, 9.352, 9.319], [3.322, 10.506, 12.806], [1.741, 9.798, 5.643], [9.871, 4.928, 9.944], [8.673, 8.107, 7.085], [3.147, 9.31, 7.841], [2.983, 7.817, 12.68], [5.652, 8.997, 12.125], [9.053, 10.158, 14.307], [3.262, 2.797, 5.578], [2.335, 5.307, 8.688], [7.225, 8.088, 10.177], [6.124, 1.374, 12.356], [6.151, 2.747, 11.506], [6.737, 4.877, 15.115], [0.245, 10.005, 6.177], [3.375, 2.605, 23.509], [1.968, 3.021, 19.632], [6.363, 8.061, 15.63], [0.934, 2.604, 23.569], [5.265, 0.915, 19.057], [2.083, 4.354, 23.144], [8.583, 7.853, 21.555], [8.946, 0.834, 19.143], [-0.505, 6.103, 22.045], [8.624, 9.608, 23.505], [-0.104, 6.292, 19.984], [1.616, 4.85, 15.445], [8.443, 2.593, 16.169], [6.769, 7.172, 18.315], [3.336, 1.013, 18.392], [8.623, 2.608, 23.508], [6.182, 2.606, 23.562], [2.082, 0.853, 23.143], [5.863, 0.856, 21.744], [6.401, 4.373, 17.751], [7.329, 4.355, 23.136], [0.246, 4.4, 19.353], [0.934, 9.602, 23.568], [-0.503, 2.605, 22.039], [8.586, 0.862, 21.551], [0.379, 9.806, 16.593], [1.537, 0.956, 19.625], [5.174, 9.68, 20.048], [0.685, 7.923, 17.539], [8.268, 10.276, 17.555], [2.082, 7.852, 23.145], [3.521, 3.466, 17.381], [6.637, 3.161, 16.199], [4.745, 6.106, 22.035], [5.859, 4.356, 21.745], [7.33, 7.854, 23.137], [2.094, 5.643, 19.134], [3.594, 1.377, 16.376], [3.335, 0.856, 21.557], [8.731, 4.349, 19.002], [6.183, 6.106, 23.56], [3.376, 9.608, 23.514], [5.194, 7.814, 19.234], [3.334, 7.86, 21.558], [1.517, 7.642, 19.467], [7.332, 0.856, 23.134], [0.611, 0.854, 21.753], [-0.502, 9.603, 22.038], [4.889, 5.838, 19.911], [7.031, 3.967, 19.623], [4.882, 2.782, 19.908], [4.745, 2.605, 22.036], [7.461, 0.067, 14.612], [-0.365, 2.346, 19.922], [0.303, 0.922, 17.85], [0.609, 4.356, 21.758], [0.936, 6.103, 23.576], [3.378, 6.106, 23.512], [9.942, 9.889, 19.936], [6.184, 9.606, 23.563], [3.69, 5.602, 13.844], [5.261, 9.447, 17.684], [8.58, 4.361, 21.552], [3.332, 4.359, 21.555], [8.624, 6.105, 23.516], [7.184, 1.932, 19.368], [0.611, 7.85, 21.756], [7.014, 6.38, 16.514], [4.744, 9.606, 22.039], [3.503, 4.27, 19.263], [4.802, 10.358, 15.216], [5.861, 7.856, 21.746], [6.704, 9.912, 16.386], [4.732, 2.954, 15.133], [3.817, 8.266, 16.311], [5.742, 6.457, 11.546], [5.377, 10.434, 13.35], [8.987, 6.304, 16.109], [5.869, 5.127, 13.111], [2.118, 2.094, 15.335], [0.253, 4.541, 17.414], [1.951, 9.556, 19.771], [0.061, 2.938, 15.874], [1.2, 5.831, 12.881], [3.596, 4.594, 15.703], [4.584, 6.167, 16.409], [2.158, 3.43, 12.088], [9.006, 9.86, 12.714], [0.432, 6.271, 16.314], [0.237, 3.347, 13.72], [9.543, 8.961, 15.289], [2.29, 10.044, 16.227], [3.376, 7.77, 18.407], [1.459, 1.416, 13.296]]}, "notes_on_the_results": {"known_limit": "Where our DFT code holds a lanthanide's 4f shell in the core, it uses pslibrary's PAW files with an added f projector. That projector was set by agreement with VASP, so a repeat in VASP isn't wholly independent. "}, "run_times": ["melt and quench of 2 cells with the learned potential PET-MAD, 64 runs (166 atoms): 2,540 to 7,335 s each on 4 vCPUs (AMD EPYC, Intel Xeon).", "r²SCAN relaxation in our DFT code, 127 runs (166 atoms): 110 to 2,167 s each on 16 vCPUs (AMD EPYC, Intel Xeon).", "HSE06 single point in our DFT code, 3 runs (166 atoms): 571 to 743 s each on 16 vCPUs (AMD EPYC)."]}